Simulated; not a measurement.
{"series": "Responses to fields and strains: Fluorite oxides, in a cell of 32 formula units, as a (011) film at -2% strain", "what_changes": "the host", "about": "These values are gathered from the members' own records, and the series may have further members that aren't given here. A pair of members is compared in the methods that have both. The methods disagree on it if two put it in opposite orders, each by more than any stated margin, and it's otherwise too close to tell if one is within that margin. Signs are counted likewise. A percentage is null where the mean size is within the margin. Agreement between methods doesn't show that they're right.", "quantities": [{"quantity": "the polar phase's static permittivity normal to the film", "methods_and_checks": ["DFT, for one domain at 0 K, from structures that the learned potential PET-MAD proposed. Each functional has its own relaxations. Against measurements, the static permittivity of stress-free cells in r²SCAN+rVV10 had errors of −31 to +145% (8 values) in HfO2 and its alloys and −11 to +27% (6 values) in ZrO2 and its alloys."], "members": [{"member": "Hf0.5Zr0.5O2", "r²SCAN+rVV10": 23.7, "r²SCAN": 24.5, "PBEsol": 25.1, "LDA": 23.6}, {"member": "HfO2", "r²SCAN+rVV10": 21.7, "r²SCAN": 22.3, "PBEsol": 23.0, "LDA": 21.8}, {"member": "ZrO2", "r²SCAN+rVV10": 25.9, "r²SCAN": 26.7, "PBEsol": 27.2, "LDA": 25.4}], "agreement": {"margin": 0.3, "all methods": {"on_each_member's_sign": {"agree": 3, "disagree": 0}, "on_each_pair's_order": {"agree": 3, "disagree": 0}}, "r²SCAN against r²SCAN+rVV10": {"on_each_member's_sign": {"agree": 3, "disagree": 0}, "on_each_pair's_order": {"agree": 3, "disagree": 0}, "mean_difference": 0.733, "mean_absolute_difference_as_percent_of_the_mean_size": 3.1, "mean_absolute_difference_in_changes_between_members_as_percent_of_their_mean_size": 4.8}, "PBEsol against r²SCAN+rVV10": {"on_each_member's_sign": {"agree": 3, "disagree": 0}, "on_each_pair's_order": {"agree": 3, "disagree": 0}, "mean_difference": 1.33, "mean_absolute_difference_as_percent_of_the_mean_size": 5.6, "mean_absolute_difference_in_changes_between_members_as_percent_of_their_mean_size": 2.4}, "LDA against r²SCAN+rVV10": {"on_each_member's_sign": {"agree": 3, "disagree": 0}, "on_each_pair's_order": {"agree": 3, "disagree": 0}, "mean_difference": -0.167, "mean_absolute_difference_as_percent_of_the_mean_size": 1.0, "mean_absolute_difference_in_changes_between_members_as_percent_of_their_mean_size": 14.3}}}, {"quantity": "the polar phase's e33, in C/m²", "methods_and_checks": ["DFT, for one domain at 0 K, from structures that the learned potential PET-MAD proposed. Each functional has its own relaxations. Signs are for an axis along the polarisation, as counted from the fluorite structure. This quantity wasn't checked against measurements in HfO2 or ZrO2."], "members": [{"member": "Hf0.5Zr0.5O2", "r²SCAN+rVV10": -1.61, "r²SCAN": -1.37, "PBEsol": -1.51, "LDA": -1.79}, {"member": "HfO2", "r²SCAN+rVV10": -1.45, "r²SCAN": -1.24, "PBEsol": -1.37, "LDA": -1.59}, {"member": "ZrO2", "r²SCAN+rVV10": -1.85, "r²SCAN": -1.56, "PBEsol": -1.72, "LDA": -2.08}], "agreement": {"margin": 0.015, "all methods": {"on_each_member's_sign": {"agree": 3, "disagree": 0}, "on_each_pair's_order": {"agree": 3, "disagree": 0}}, "r²SCAN against r²SCAN+rVV10": {"on_each_member's_sign": {"agree": 3, "disagree": 0}, "on_each_pair's_order": {"agree": 3, "disagree": 0}, "mean_difference": 0.247, "mean_absolute_difference_as_percent_of_the_mean_size": 15.1, "mean_absolute_difference_in_changes_between_members_as_percent_of_their_mean_size": 20.0}, "PBEsol against r²SCAN+rVV10": {"on_each_member's_sign": {"agree": 3, "disagree": 0}, "on_each_pair's_order": {"agree": 3, "disagree": 0}, "mean_difference": 0.103, "mean_absolute_difference_as_percent_of_the_mean_size": 6.3, "mean_absolute_difference_in_changes_between_members_as_percent_of_their_mean_size": 12.5}, "LDA against r²SCAN+rVV10": {"on_each_member's_sign": {"agree": 3, "disagree": 0}, "on_each_pair's_order": {"agree": 3, "disagree": 0}, "mean_difference": -0.183, "mean_absolute_difference_as_percent_of_the_mean_size": 11.2, "mean_absolute_difference_in_changes_between_members_as_percent_of_their_mean_size": 22.5}}}, {"quantity": "the polar phase's d33 with its plane clamped, in pm/V", "methods_and_checks": ["DFT, for one domain at 0 K, from structures that the learned potential PET-MAD proposed. Each functional has its own relaxations. Signs are for an axis along the polarisation, as counted from the fluorite structure. This quantity wasn't checked against measurements in HfO2 or ZrO2."], "members": [{"member": "Hf0.5Zr0.5O2", "r²SCAN+rVV10": -1.1, "r²SCAN": -0.78, "PBEsol": -0.82, "LDA": -1.15}, {"member": "HfO2", "r²SCAN+rVV10": -0.64, "r²SCAN": -0.39, "PBEsol": -0.43, "LDA": -0.64}, {"member": "ZrO2", "r²SCAN+rVV10": -1.43, "r²SCAN": -1.02, "PBEsol": -1.1, "LDA": -1.57}], "agreement": {"margin": 0.05, "all methods": {"on_each_member's_sign": {"agree": 3, "disagree": 0}, "on_each_pair's_order": {"agree": 3, "disagree": 0}}, "r²SCAN against r²SCAN+rVV10": {"on_each_member's_sign": {"agree": 3, "disagree": 0}, "on_each_pair's_order": {"agree": 3, "disagree": 0}, "mean_difference": 0.327, "mean_absolute_difference_as_percent_of_the_mean_size": 30.9, "mean_absolute_difference_in_changes_between_members_as_percent_of_their_mean_size": 20.3}, "PBEsol against r²SCAN+rVV10": {"on_each_member's_sign": {"agree": 3, "disagree": 0}, "on_each_pair's_order": {"agree": 3, "disagree": 0}, "mean_difference": 0.273, "mean_absolute_difference_as_percent_of_the_mean_size": 25.9, "mean_absolute_difference_in_changes_between_members_as_percent_of_their_mean_size": 15.2}, "LDA against r²SCAN+rVV10": {"on_each_member's_sign": {"agree": 3, "disagree": 0}, "on_each_pair's_order": {"agree": 3, "disagree": 0}, "mean_difference": -0.0633, "mean_absolute_difference_as_percent_of_the_mean_size": 6.0, "mean_absolute_difference_in_changes_between_members_as_percent_of_their_mean_size": 17.7}}}, {"quantity": "the tetragonal phase's static permittivity normal to the film, with its fourfold axis in the film's plane", "methods_and_checks": ["DFT, for one domain at 0 K, from structures that the learned potential PET-MAD proposed. Each functional has its own relaxations. Against measurements, the static permittivity of stress-free cells in r²SCAN+rVV10 had errors of −31 to +145% (8 values) in HfO2 and its alloys and −11 to +27% (6 values) in ZrO2 and its alloys."], "members": [{"member": "Hf0.5Zr0.5O2", "note": "No value in r²SCAN+rVV10. It has a vibration that is unstable or too flat to judge, so nothing is given in which the ions move. In r²SCAN the tetragonal cell has distorted with the cell's own period, and only 0% of the Hf and Zr that could have eight bonds keep them. That can halve its permittivity. The other methods are in a less distorted form.", "r²SCAN": 25.2, "PBEsol": 359.2, "LDA": 105.9}, {"member": "ZrO2", "r²SCAN+rVV10": 113.2, "r²SCAN": 181.0, "PBEsol": 113.4, "LDA": 66.6}], "agreement": {"margin": 0.7, "all methods": {"on_each_member's_sign": {"agree": 2, "disagree": 0}, "on_each_pair's_order": {"agree": 0, "disagree": 1}}, "PBEsol against r²SCAN": {"on_each_member's_sign": {"agree": 2, "disagree": 0}, "on_each_pair's_order": {"agree": 0, "disagree": 1}, "mean_difference": 133.0, "mean_absolute_difference_as_percent_of_the_mean_size": 194.8, "mean_absolute_difference_in_changes_between_members_as_percent_of_their_mean_size": 257.8}, "LDA against r²SCAN": {"on_each_member's_sign": {"agree": 2, "disagree": 0}, "on_each_pair's_order": {"agree": 0, "disagree": 1}, "mean_difference": -16.9, "mean_absolute_difference_as_percent_of_the_mean_size": 94.6, "mean_absolute_difference_in_changes_between_members_as_percent_of_their_mean_size": 125.2}}}, {"quantity": "the monoclinic phase's static permittivity normal to the film, with its long axis (when stress-free) at about 45° to the film's normal, its twofold axis in the film's plane and the normal within its acute angle", "methods_and_checks": ["DFT, for one domain at 0 K, from structures that the learned potential PET-MAD proposed. Each functional has its own relaxations. Against measurements, the static permittivity of stress-free cells in r²SCAN+rVV10 had errors of −31 to +145% (8 values) in HfO2 and its alloys and −11 to +27% (6 values) in ZrO2 and its alloys."], "members": [{"member": "Hf0.5Zr0.5O2", "r²SCAN+rVV10": 18.2, "r²SCAN": 18.6, "PBEsol": 19.2, "LDA": 18.2}, {"member": "HfO2", "r²SCAN+rVV10": 16.9, "r²SCAN": 17.3, "PBEsol": 17.9, "LDA": 17.1}, {"member": "ZrO2", "r²SCAN+rVV10": 19.6, "r²SCAN": 20.0, "PBEsol": 20.6, "LDA": 19.5}], "agreement": {"margin": 0.2, "all methods": {"on_each_member's_sign": {"agree": 3, "disagree": 0}, "on_each_pair's_order": {"agree": 3, "disagree": 0}}, "r²SCAN against r²SCAN+rVV10": {"on_each_member's_sign": {"agree": 3, "disagree": 0}, "on_each_pair's_order": {"agree": 3, "disagree": 0}, "mean_difference": 0.4, "mean_absolute_difference_as_percent_of_the_mean_size": 2.2, "mean_absolute_difference_in_changes_between_members_as_percent_of_their_mean_size": 0.0}, "PBEsol against r²SCAN+rVV10": {"on_each_member's_sign": {"agree": 3, "disagree": 0}, "on_each_pair's_order": {"agree": 3, "disagree": 0}, "mean_difference": 1.0, "mean_absolute_difference_as_percent_of_the_mean_size": 5.5, "mean_absolute_difference_in_changes_between_members_as_percent_of_their_mean_size": 0.0}, "LDA against r²SCAN+rVV10": {"on_each_member's_sign": {"agree": 3, "disagree": 0}, "on_each_pair's_order": {"agree": 3, "disagree": 0}, "mean_difference": 0.0333, "mean_absolute_difference_as_percent_of_the_mean_size": 0.5, "mean_absolute_difference_in_changes_between_members_as_percent_of_their_mean_size": 11.1}}}]}